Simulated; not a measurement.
{"material": "amorphous As₂Se₃", "nominal_atomic_percent": {"As": 40.0, "Se": 60.0}, "how_its_cells_were_made": "A learned potential (a NEP) cooled 6 melts of about 100 atoms (starting temperature 1200 K) at 0.7 K/ps, under 0.3 GPa, and another, PET-MAD, annealed them. VASP, in r²SCAN+rVV10 without spin, then relaxed each glass's atoms and volume at 0 K. The melts were cooled under a load, which was chosen to bring six trial glasses near their measured densities. So fast a quench leaves more disorder than a real glass has, and the composition may really crystallise or unmix.", "cells": 6, "density": {"method": "The volume that VASP's r²SCAN+rVV10 gave after the learned potential's quench.", "known_error": "It was about 4% under the measured density in 32 chalcogenide glasses and films.", "g_per_cm3": 4.39}, "thermal_conductivity": {"method": "Calculated by the harmonic theory of Allen and Feldman, in r²SCAN+rVV10 without spin, by our plane-wave PAW DFT code. That relaxed each cell's atoms again at its volume, to 0.003 eV/Å, and found its force constants by perturbation theory, at 300 eV and Γ. They were interpolated to 4×4×4 wavevectors, with the long-ranged forces of the Born charges. Those forces are left out in cell 2, where the filled and empty levels at that k-point, which may be a defect's, lie within 0.5 eV, and the levels there are smeared by 0.05 eV. A mode's diffusivity sums its couplings to the others by the heat flux, and we gave that sum's delta function a Gaussian's standard deviation of 0.38 to 0.39 meV, which is four spacings of the lower half of the modes. The modes have Bose–Einstein statistics, and the structure is frozen at every temperature. Anharmonicity, the long free paths of sound waves, any electrons' heat and a film's interfaces are left out.", "known_error": "It usually reads low, and it failed its check on changes. For about 35 chalcogenide glasses and films at room temperature, it gave a median of about 0.75 of the measured value, and 0.6 to 1.15 for eight in ten. Most bulk selenides read about 0.7, as did Ge₂Sb₂Te₅, the best-measured film, while one laboratory's films and two Te-rich glasses mostly read high. It followed the changes among bulk Ge–Ga–Se glasses, but among like tellurides it did worse than assuming none. Other temperatures are unchecked, and many such glasses soften or crystallise below 600 K.", "numerical_tests": "In tests on about ten chalcogenide cells, another k-point moved the value at 300 K by up to 4%, and the recommended 500 eV by about 1% at most. Leaving out the Born charges' forces lowered it by 2 to 6%. VASP's force constants, with our own sum, gave 7% more in one cell. Twice the atoms moved GeSe₂'s by −1 ± 3%.", "at_300_k_w_per_m_k": 0.149, "its_standard_error_over_the_cells": 0.003, "by_cell_at_300_k_w_per_m_k": {"1": 0.147, "2": 0.16, "3": 0.139, "4": 0.153, "5": 0.149, "6": 0.146}, "thermal_diffusivity_at_300_k_mm2_per_s": 0.111, "by_temperature_w_per_m_k": {"100 K": 0.132, "150 K": 0.141, "200 K": 0.146, "250 K": 0.148, "300 K": 0.149, "400 K": 0.15, "500 K": 0.151, "600 K": 0.151}}, "minimum_thermal_conductivity": {"method": "Cahill and Pohl's formula, for comparison, with the speeds of sound from Voigt's averages of VASP's r²SCAN+rVV10 elastic constants. For those a learned potential proposed how the ions follow a strain.", "known_error": "It reads high. For about 35 chalcogenides, the value at 300 K was a median 1.3 times the measured one, and 1.1 to 2.1 for eight in ten. Such cells' Young's moduli average about 14% under the measured ones, so the speeds are probably a little low.", "longitudinal_and_transverse_speeds_km_per_s": [2.18, 1.14], "at_300_k_w_per_m_k": 0.26, "at_high_temperature_w_per_m_k": 0.26}, "thermodynamics": {"method": "Our harmonic sums over the same r²SCAN+rVV10 modes of our DFT code, at constant volume.", "known_error": "They weren't checked against measurements. They leave out anharmonicity, expansion, the glass transition and the configurational entropy.", "heat_capacity_j_per_g_k": {"100 K": 0.226, "150 K": 0.269, "200 K": 0.289, "250 K": 0.3, "300 K": 0.307, "400 K": 0.313, "500 K": 0.317, "600 K": 0.318}, "vibrational_entropy_at_300_k_j_per_k_and_mole_of_atoms": 42.1, "zero_point_energy_mev_per_atom": 26.1}, "vibrations": {"method": "Our sums over the same harmonic r²SCAN+rVV10 modes and Allen–Feldman diffusivities of our DFT code, with the cells pooled. A participation ratio is 1 where all atoms share a mode's energy equally.", "known_error": "They weren't checked against measurements. In four cells of various glasses, VASP's wavenumbers agreed within about 5 cm⁻¹ (root mean square). So small a cell describes the lowest band poorly, and overstates a localised mode's participation ratio.", "columns": ["per cent of the modes", "their mean diffusivity in mm²/s", "per cent of the conductivity at 300 K", "their mean participation ratio at Γ", "per cent of the infrared intensity at Γ, by the Born charges of cells 1, 3, 4, 5 and 6"], "by_wavenumber_per_cm": {"0 to 20": [3.3, 0.395, 12.3, 0.42, 0.1], "20 to 40": [9.6, 0.264, 24.0, 0.48, 0.8], "40 to 60": [10.8, 0.189, 19.3, 0.46, 1.7], "60 to 80": [10.2, 0.146, 14.0, 0.44, 3.3], "80 to 100": [9.6, 0.11, 9.8, 0.42, 3.1], "100 to 120": [8.8, 0.075, 6.1, 0.35, 3.1], "120 to 140": [5.6, 0.037, 1.9, 0.23, 2.2], "140 to 160": [2.3, 0.013, 0.3, 0.11, 0.7], "160 to 180": [0.7, 0.012, 0.1, 0.05, 3.7], "180 to 200": [2.3, 0.029, 0.6, 0.09, 17.9], "200 to 220": [7.2, 0.041, 2.5, 0.19, 25.9], "220 to 240": [9.6, 0.043, 3.6, 0.26, 18.9], "240 to 260": [10.9, 0.034, 3.1, 0.25, 10.3], "260 to 280": [7.9, 0.033, 2.1, 0.2, 6.4], "280 to 300": [1.3, 0.02, 0.2, 0.08, 1.2], "300 to 320": [0.2, 0.001, 0.0, 0.02, 0.5]}}, "dielectric_response": {"method": "Perturbation theory in r²SCAN+rVV10 by our DFT code, on one shifted k-point, with the ions' part from the harmonic modes at Γ. One soft mode can dominate that part in a cell, so these are medians over cells 1, 3, 4, 5 and 6.", "known_error": "These weren't checked against measurements, and defect levels in a quenched cell's gap can inflate them. In 99 chalcogenide cells the electronic constant was a median 6% above that of a method in VASP, and the static one 9%. In cells 1, 5 and 6, the program warned that the k-points may be too few for this response.", "electronic_dielectric_constant": 8.64, "static_dielectric_constant": 12.3, "mean_born_charges_e": {"As": 1.72, "Se": -1.15}}, "run_times": ["melt and quench on a learned NEP in LAMMPS, and an anneal on PET-MAD-S 1.6, 6 runs (100 atoms): 964 to 1,314 s each on 4 vCPUs (AMD EPYC).", "r²SCAN+rVV10 relaxation, perturbation theory with a field and Allen–Feldman sums in our DFT code, 5 runs (100 atoms): 956 to 1,102 s each on 16 vCPUs (AMD EPYC).", "r²SCAN+rVV10 relaxation, perturbation theory and Allen–Feldman sums in our DFT code (100 atoms): 1,000 s on 16 vCPUs (AMD EPYC)."]}